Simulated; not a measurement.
{"formula": "Sr2PbGe2", "space_group": "Cmmm", "property": "electric field gradients and quadrupole couplings", "method": {"name": "r²SCAN", "program": "dft", "known_error": "In our tests on 74 crystals, 83 quadrupole couplings of various elements lay typically 10% from the measured ones, and within 25% four times in five, though small ones can be far off."}, "notes": ["The gradients are for atoms at rest. Vzz is the tensor's principal value of largest size. A coupling is the size of eQVzz/h, for the isotope's tabulated quadrupole moment Q (Stone, IAEA, INDC(NDS)-0833, 2021).", "Spin–orbit coupling is left out, which can move the gradients at and beside Pb. In our tests it moved some heavy elements' by next to nothing, and Bi's in Bi₂Se₃ by over half.", "We haven't compared a gradient at Pb with measurement, so the known error doesn't cover it."], "caution": "Some of these results are doubtful; see the notes after them.", "values": {"sites": {"Sr": {"Vzz_1e21_V_per_m2": 2.16, "asymmetry": 0.78, "isotope": "87Sr", "quadrupole_coupling_size_MHz": 16.0, "highest_NQR_line_MHz": 2.52}, "Pb": {"Vzz_1e21_V_per_m2": -52.1, "asymmetry": 0.85}, "Ge": {"Vzz_1e21_V_per_m2": -8.41, "asymmetry": 0.14, "Vzz_axis": "along c", "isotope": "73Ge", "quadrupole_coupling_size_MHz": 39.9, "highest_NQR_line_MHz": 6.64}}}, "structure": {"cell": {"a": 4.017, "b": 15.405, "c": 4.696}, "sites": [["Sr", "4i", 0, 0.1316, 0], ["Pb", "2c", 0.5, 0, 0.5], ["Ge", "4j", 0, 0.2985, 0.5]], "relaxed_in": "r²SCAN", "starting_structure": "a calculated one from the Materials Project"}, "ground_state": {"method": "r²SCAN", "program": "dft", "energy_above_hull_meV_per_atom": 0, "magnetic_order": "none"}, "notes_on_the_results": {"notes": ["By Löwdin's projections, Ge's p orbital along the axis of Vzz holds 1.14 electrons, and the two across it 0.87 each on average. These counts move charge from anions to cations, so they compare only between sites with like neighbours, and to about 0.03 electron. In our tests such counts followed large changes of a gradient, but not always those of about 10%.", "At Sr and Pb, a coarser mesh of k-points may change the gradient by up to a quarter, or by 0.04 × 10²¹ V/m² where it is small.", "Where the asymmetry is near 1, Vzz's sign and axis say little."]}, "run_times": {"this_property": ["r²SCAN single point with electric field gradients (5 atoms, 2,646 k-points): 11 s on 16 vCPUs (AMD EPYC).", "r²SCAN single point with electric field gradients (5 atoms, 1,512 k-points): 30 s on 4 vCPUs (AMD EPYC).", "r²SCAN single point (5 atoms, 576 k-points): 25 s on 4 vCPUs (AMD EPYC).", "Together these used 6.6 vCPU-minutes."]}}